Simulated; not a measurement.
{"formula": "TaFe4", "space_group": "I4/m", "property": "Bader charges", "method": {"name": "r²SCAN, with Bader's analysis of the density", "program": "our DFT code", "known_error": "In our tests on over 100 crystals, our DFT code's and VASP's mean charges of an element differed by 0.01 e in the median, and by about 0.3 e at most, in perchlorates, where our DFT code's match a calculation with all the electrons."}, "notes": ["A Bader charge is not an oxidation state: in a salt it's usually smaller, and in an alloy it also counts how the atoms share the space.", "Our own script averages the atoms' charges, and gives any maximum of the density on a bond between two like atoms of a non-metal or metalloid to those atoms.", "Electrons between the atoms, as in an electride, count as an atom's unless the density has a maximum there.", "The values leave out spin–orbit coupling.", "The remaining notes are on the crystal's structure and ground state.", "r²SCAN puts the magnetic metals Cr, Fe and Co too low in energy beside many of their compounds, so one that has been made can seem unstable, most of all where that element is among its competing phases.", "r²SCAN can give a metal moments that are too large, or that the real one lacks, and can choose the wrong order."], "structure": {"cell": {"a": 6.508, "c": 3.013}, "sites": [["Ta", "2a", 0, 0, 0], ["Fe", "8h", 0.1892, 0.3963, 0]], "relaxed_in": "r²SCAN", "starting_structure": "a calculated one from the Alexandria database"}, "values": {"mean_charges_e": {"Ta": 0.81, "Fe": -0.2}, "mean_basin_volumes_Å3": {"Ta": 14.3, "Fe": 12.4}}, "ground_state": {"method": "r²SCAN", "program": "our DFT code", "energy_above_hull_meV_per_atom": 43, "magnetic_order": "ferrimagnetic"}, "run_times": {"this_property": ["Our DFT code, r²SCAN single point with Bader charges (5 atoms, 1,536 k-points, spin-polarised): 68 s on 4 vCPUs (AMD EPYC)."]}}